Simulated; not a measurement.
{"subject": "Segregation of Al in place of Si to the coincidence interface of Pnma NiSi(010) with two sheets of graphene", "series": ["Guests in place of Si at the coincidence interface of Pnma NiSi(010) with two sheets of graphene, in which the guest changes", "Al in place of Si at the interfaces of NiSi (MnP type), in which the other material or the faces that meet changes"], "method": "Plane-wave PAW r²SCAN+rVV10, at a cutoff of 480 eV, with no spin–orbit coupling, zero-point energy or entropy. The periodic cell has 214 sites and one guest for every 1.13 nm² of the interface, 7.5 Å from its images. Its size is fixed, and its second interface, whose atoms are held, is 15.1 Å away across the NiSi. The learned potential PET-MAD proposed forms at the interface from 100 starts. r²SCAN+rVV10 relaxed 7 of those forms, mostly the likeliest to be lowest. The perfect crystal, in a cell of 96 sites, was searched likewise. Throughout, the perfect crystal included, the guest replaces one Si atom. It may prefer another sort of site, which isn't compared here. A guest beside a vacancy wasn't tried, and a large one may lie lower there. Nor was it tried on the sites of the C or inside that, where it may lie lower. Relaxations ran to 0.015 eV/Å, looser than the program's default, on 3 k-points with a Gaussian smearing of 0.25 eV. Each energy is a single point on 24 k-points, at a smearing of 0.15 eV, with a search for lower electronic states, extrapolated to no smearing. In those the program solves a few k-points and interpolates to the rest, which isn't its default, and the search's trials take a coarser mesh. The other cells' meshes are about as dense. The other methods are such single points on r²SCAN+rVV10's lowest structures, scaled to their own volume of NiSi: rev-vdW-DF2 (390 eV, lengths × 1.009) and RPBE+D4 (390 eV, lengths × 0.9953). Neighbours are an element's atoms up to 1.25 times as far as its nearest. A segregation energy is a form's energy less that of the guest's lowest form in the perfect crystal, so a negative one means that the interface binds it. Whether the guest would dissolve or precipitate isn't tested.", "known_errors": "In our tests on 6 cases at interfaces, twice the area moved the lowest segregation energy by 0.04 eV on average (8% of the mean size, and at most 0.11 eV), and the change in the work of separation by 0.07 eV on average (8% of the mean size, and at most 0.18 eV). Harder searches on other potentials found a form over 0.05 eV lower, in the bulk or at the interface, in none of 20 random cases, and on the faces in 4 of 20. None of those tests had a compound wire or SiO2. ", "lab_check": "Too few measurements could be compared to pass or fail our segregation energies at interfaces. Against the only one, a loosely measured enthalpy at Al's interface with Al₂O₃, r²SCAN bound the guest too weakly, by 57% of the measured size.", "clean_interface": {"method": "r²SCAN+rVV10", "surface_cells_of_wire_and_partner": [4, 21], "angle_between_their_shortest_lattice_vectors_deg": 12.6, "wire_strain_percent": 0, "partner_principal_strains_percent": [2.4, 1.0], "wire_thickness_A": 15.1, "partner_thickness_A": 6.9, "wire_atoms_in_a_full_layer": 16, "wire_atoms_added_at_the_interface": 2, "wires_outer_layers": [{"atoms": 18, "spacing_from_the_partners_first_layer_A": 3.51}], "pairs_across_the_interface": {"Ni-C": {"shortest_A": 3.1}, "Si-C": {"shortest_A": 3.19}}, "work_of_separation_J_m2": 0.41, "parted_face": "The faces keep the interface's own arrangement or number of atoms, so they aren't both perfect.", "work_of_adhesion_against_a_perfect_face_J_m2": 0.42, "work_of_parting_one_layer_within_the_wire_J_m2": 3.27, "found_by": "learned potentials' searches over translations and the number of the wire's formula units, with the lowest forms relaxed in r²SCAN+rVV10. The orientation and termination were chosen, and the interface was kept sharp."}, "in_the_perfect_crystal": [{"form": "in place of Si", "r²SCAN+rVV10": {"site_without_the_guest": {"neighbours": "6 Ni at a mean 2.33 Å and 4 Si at a mean 2.90 Å", "Voronoi_volume_A3": 12.3}, "guest_to_neighbours_A": {"Ni": [2.36, 2.36, 2.36, 2.43, 2.43, 2.47], "Si": [2.67, 2.67, 3.05, 3.06, 3.23, 3.23]}, "guest_Voronoi_volume_A3": 13.0, "largest_move_of_the_host_A": 0.12, "guest_Bader_charge_e": 2.01}}], "at_the_interface": [{"form": "in place of Si, 1.6 Å from the plane", "such_places_per_nm2": 0.88, "r²SCAN+rVV10": {"site_without_the_guest": {"neighbours": "4 Ni at a mean 2.46 Å and 3 Si at a mean 2.59 Å", "Voronoi_volume_A3": 17.1}, "guest_to_neighbours_A": {"Ni": [2.44, 2.53, 2.59, 2.7], "Si": [2.55, 2.57, 2.82, 3.0], "C": [3.31, 3.39, 3.7, 3.73, 3.85, 3.86, 4.11]}, "guest_Voronoi_volume_A3": 17.9, "largest_move_of_the_host_A": 0.11, "guest_Bader_charge_e": 1.59, "segregation_energy_eV": -0.36}}, {"form": "in place of Si, 1.8 Å from the plane", "such_places_per_nm2": 0.88, "r²SCAN+rVV10": {"site_without_the_guest": {"neighbours": "5 Ni at a mean 2.32 Å and 4 Si at a mean 3.02 Å", "Voronoi_volume_A3": 16.8}, "guest_to_neighbours_A": {"Ni": [2.33, 2.41, 2.41, 2.52, 2.58], "Si": [2.75, 3.02, 3.08, 3.15, 3.4, 3.42]}, "guest_Voronoi_volume_A3": 17.9, "largest_move_of_the_host_A": 0.14, "guest_Bader_charge_e": 1.64, "segregation_energy_eV": -0.17}}, {"form": "in place of Si, 1.4 Å from the plane", "such_places_per_nm2": 0.88, "r²SCAN+rVV10": {"site_without_the_guest": {"neighbours": "3 Ni at a mean 2.36 Å, 4 Si at a mean 2.60 Å and 7 C at a mean 3.63 Å", "Voronoi_volume_A3": 16.3}, "guest_to_neighbours_A": {"Ni": [2.41, 2.42, 2.53], "Si": [2.56, 2.58, 2.62, 3.06], "C": [2.95, 3.2, 3.28, 3.41]}, "guest_Voronoi_volume_A3": 17.1, "largest_move_of_the_host_A": 0.1, "guest_Bader_charge_e": 1.71, "segregation_energy_eV": -0.13}}, {"form": "in place of Si, 1.7 Å from the plane", "such_places_per_nm2": 0.88, "r²SCAN+rVV10": {"site_without_the_guest": {"neighbours": "5 Ni at a mean 2.35 Å and 3 Si at a mean 2.82 Å", "Voronoi_volume_A3": 15.8}, "guest_to_neighbours_A": {"Ni": [2.28, 2.4, 2.46, 2.54, 2.59], "Si": [2.64, 2.85, 3.0]}, "guest_Voronoi_volume_A3": 16.8, "largest_move_of_the_host_A": 0.14, "guest_Bader_charge_e": 1.8, "segregation_energy_eV": -0.13}}, {"form": "in place of Si, 3.4 Å from the plane", "such_places_per_nm2": 0.88, "r²SCAN+rVV10": {"site_without_the_guest": {"neighbours": "6 Ni at a mean 2.35 Å and 5 Si at a mean 2.92 Å", "Voronoi_volume_A3": 12.4}, "guest_to_neighbours_A": {"Ni": [2.42, 2.43, 2.45, 2.48, 2.49, 2.52], "Si": [2.58, 2.75, 2.82, 2.97, 3.08, 3.14]}, "guest_Voronoi_volume_A3": 13.5, "largest_move_of_the_host_A": 0.26, "guest_Bader_charge_e": 1.99, "segregation_energy_eV": -0.12}}, {"form": "in place of Si, 1.8 Å from the plane (the roomiest site)", "such_places_per_nm2": 0.88, "r²SCAN+rVV10": {"site_without_the_guest": {"neighbours": "4 Ni at a mean 2.30 Å and 1 Si at a mean 2.54 Å", "Voronoi_volume_A3": 18.9}, "guest_to_neighbours_A": {"Ni": [2.36, 2.37, 2.48, 2.49], "Si": [2.66, 3.1, 3.2, 3.28]}, "guest_Voronoi_volume_A3": 19.5, "largest_move_of_the_host_A": 0.13, "guest_Bader_charge_e": 1.47, "segregation_energy_eV": -0.11}}, {"form": "in place of Si, 3.5 Å from the plane (the tightest site)", "such_places_per_nm2": 0.88, "r²SCAN+rVV10": {"site_without_the_guest": {"neighbours": "7 Ni at a mean 2.32 Å and 5 Si at a mean 3.02 Å", "Voronoi_volume_A3": 11.5}, "guest_to_neighbours_A": {"Ni": [2.36, 2.36, 2.38, 2.39, 2.42, 2.47, 2.5], "Si": [2.65, 2.91, 2.98, 3.06, 3.11, 3.23]}, "guest_Voronoi_volume_A3": 12.5, "largest_move_of_the_host_A": 0.19, "guest_Bader_charge_e": 2.04, "segregation_energy_eV": 0.08}}], "lowest_form": {"segregation_energy_eV": {"r²SCAN+rVV10": -0.36, "rev-vdW-DF2": -0.32, "RPBE+D4": -0.46}, "agreement": "The methods agree on the sign. In r²SCAN+rVV10, rev-vdW-DF2 and RPBE+D4 the interface binds the guest. They span 0.14 eV, or 30% of the largest."}, "cohesion": {"method": "The cell is parted between its two materials by 13 Å of vacuum, with a dipole correction, and relaxed. The change in the work of separation is the guest's energy on the faces less that in its lowest form at the interface (Rice and Wang's measure), so a positive one strengthens it and a negative one embrittles it. This is ideal brittle parting, with no plasticity, and it matters only as far as the guest gathers there. r²SCAN+rVV10 relaxed 7 of the potential's forms on the faces. The two materials stay joined at the cell's second interface.", "lab_check": "This sort missed its lab check, of the sign of a guest's effect on adhesion. With the guest in the lowest form that counted on either face, r²SCAN (in some cases r²SCAN+rVV10) had the right sign in 12 of 13 cases where it lowers a measured adhesion, and in 6 of 11 where it raises one (3 of 11 before we found values on oxides' faces unsound, and stopped counting them). With the guest kept on the wire's face those were 9 of 13 and 9 of 11. Most of the measurements are loose, and a bare face can be far more reactive than a real one.", "with_the_guest_on_the_face_of_the_wire": {"form": "in place of Si, in the outermost plane of the face of NiSi", "r²SCAN+rVV10": {"site_without_the_guest": {"neighbours": "4 Ni at a mean 2.47 Å and 3 Si at a mean 2.60 Å"}, "guest_to_neighbours_A": {"Ni": [2.44, 2.53, 2.61, 2.7], "Si": [2.55, 2.57, 2.84, 2.99]}, "largest_move_of_the_host_A": 0.09, "guest_Bader_charge_e": 1.55, "change_in_work_function_eV": -0.02, "segregation_energy_eV": -0.39}, "change_in_work_of_separation_eV_per_guest": {"r²SCAN+rVV10": -0.03, "rev-vdW-DF2": -0.01, "RPBE+D4": -0.01}, "at_this_coverage": {"r²SCAN+rVV10": {"J_m2": 0.0, "percent_of_the_clean_work": -1.0}}, "agreement": "In r²SCAN+rVV10, rev-vdW-DF2 and RPBE+D4 the value is within 0.05 eV of zero."}, "with_the_guest_on_the_face_of_the_other_material": "No form there counted, so there's no value, though that parting may be the easier one."}, "structure": {"about": "The lowest form at the interface, relaxed in r²SCAN+rVV10, in Å, from the guest outwards. The interface is normal to z.", "cell": [[5.098, 5.557, 0.0], [-10.196, 11.113, 0.0], [0.399, -1.539, 21.963]], "atoms": "Al 0.00 0.00 0.00; Ni -1.16 -0.46 -2.10; Ni 1.45 0.29 -2.05; Si -0.96 2.36 0.11; Si 2.36 -0.96 -0.29; Ni -0.93 -2.38 -0.41; Ni 1.33 2.30 -0.46; Si 0.60 -1.88 -2.02; Si -2.74 -1.17 -0.31; Si -1.91 1.71 -2.03; C -0.46 -0.23 3.27; C 0.91 0.22 3.26; Ni 1.58 -3.11 -0.43; C -1.52 0.75 3.29; C -0.79 -1.64 3.26; Si -0.15 0.85 -3.67; C 1.24 1.63 3.27; C 1.96 -0.76 3.24; Si 3.09 1.85 -1.92; C -1.19 2.16 3.29; Ni -3.64 0.22 -1.94; Si 0.46 3.56 -2.08; C 0.26 -2.61 3.24; Ni -3.36 2.46 -0.42; C 0.18 2.60 3.29; C 1.64 -2.17 3.22; C -2.89 0.30 3.28; Ni 0.08 4.42 0.00; C -2.16 -2.08 3.27; Ni 4.01 -0.33 -1.93; Si 2.44 -0.98 -3.64; Si -0.15 -4.52 -0.37; Ni -1.01 -2.52 -3.68; Ni 1.54 2.35 -3.69; C 3.34 -0.31 3.22; C 2.61 2.07 3.25; Si -2.73 -1.02 -3.67; C -3.21 -1.11 3.28; Ni 4.10 -2.40 -0.44; Ni -1.02 3.05 -3.73; C 3.66 1.10 3.23; Si -2.20 4.54 -0.21; C -2.24 3.13 3.27; Ni 1.57 -3.18 -3.66; C -0.06 -4.02 3.22; C 0.51 4.01 3.28; C 2.69 -3.14 3.20; Si 3.14 -3.73 -1.94; C -3.94 1.28 3.26; Si -5.18 1.04 -0.31; Ni -1.09 -0.42 -5.34; Ni 1.47 0.27 -5.33; C -3.62 2.68 3.24; C 4.39 -1.28 3.20; Ni -3.52 2.40 -3.65; Si 0.61 -1.91 -5.31; Ni -1.05 5.24 -2.12; Ni 1.49 -5.26 -1.93; C 4.07 -2.69 3.19; C -1.92 4.54 3.26; Si -0.13 -4.68 -3.61; Si -1.95 1.77 -5.35; C -0.54 4.98 3.26; C 0.99 -4.99 3.20; Ni 4.12 -2.48 -3.62; C 2.37 -4.55 3.19; Si -4.43 3.69 -1.98; C -5.32 0.83 3.25; Si 5.70 -1.87 -1.95; Si -5.18 0.92 -3.70; Ni -4.35 4.74 0.10; Si 3.16 1.77 -5.32; Si -2.66 4.61 -3.64; Ni -3.63 0.28 -5.35; Si 0.60 3.64 -5.34; Si 4.94 -4.44 -0.32; C 0.89 0.21 6.60; Ni 4.03 -0.40 -5.31; C -0.16 1.18 6.61; C 0.56 -1.20 6.60; C -4.67 3.65 3.20; Ni -6.01 3.08 -0.41; C -1.54 0.74 6.61; C -0.81 -1.64 6.61; C -1.86 -0.67 6.61; C 2.26 0.65 6.59; Si -0.12 0.87 -6.98; C -2.97 5.51 3.22; Si 2.45 -6.60 -0.33; C 5.12 -3.67 3.19; C 0.16 2.59 6.61; C 1.62 -2.17 6.58; Ni -3.56 5.88 -1.97; C 0.67 -6.40 3.19; Si 3.18 -3.75 -5.29; C 3.42 -5.52 3.19; C -2.59 1.71 6.62; C -1.14 -3.05 6.60; C -6.37 1.80 3.22; C 3.32 -0.32 6.57; C 2.59 2.06 6.60; C -4.35 5.07 3.19; C 2.99 -1.73 6.57; C 1.53 3.03 6.60; Ni 4.07 -5.91 -1.93; C -3.24 -1.11 6.61; Si 2.44 -1.00 -6.97; Ni 6.75 -3.14 -0.44; Ni -0.98 -2.51 -6.98; Ni -1.07 5.18 -5.35; Ni 1.56 2.37 -6.99; Si -2.67 -1.01 -7.00; C -6.05 3.21 3.20; C -0.89 3.56 6.62; C 1.29 -3.58 6.58; Ni 1.49 -5.26 -5.29; C -2.27 3.12 6.62; C 4.79 -5.07 3.19; Ni -0.99 3.06 -6.99; C -0.08 -4.02 6.58; Ni -6.05 3.11 -3.65; Si 5.02 -4.67 -3.60; Ni 1.57 -3.18 -6.96; C -3.97 1.27 6.61; Si 2.46 -6.50 -3.59; Si -4.47 3.67 -5.32; Si -1.89 7.38 -1.99; C -4.29 -0.14 6.62; C 6.50 -3.22 3.19; Si 5.72 -1.89 -5.28; C -2.65 6.92 3.20; C 4.04 -2.70 6.57; Ni -3.53 2.39 -6.99; C 1.72 -7.37 3.19; Ni 6.68 -3.14 -3.63; C 3.10 -6.93 3.19; C -0.57 4.97 6.61; C 2.34 -4.55 6.57; Si -0.11 -4.69 -6.96; C -3.32 4.09 6.60; Ni 4.13 -2.49 -6.96; C -0.41 -5.43 6.57; C -5.02 2.24 6.59; C 3.72 -4.11 6.57; Ni -1.07 -0.41 -8.63; Ni -3.61 5.86 -5.33; Ni 1.49 0.28 -8.62; Si -2.67 4.57 -6.98; Si -5.22 0.90 -6.99; C 5.42 -2.26 6.57; C -4.70 3.65 6.58; Si 0.62 -1.92 -8.65; Ni 4.04 -5.93 -5.30; C -1.62 5.95 6.59; Si -1.94 1.78 -8.66; C -3.00 5.50 6.59; C 2.02 -5.96 6.57; C 0.64 -6.40 6.57; Si -1.93 7.38 -5.30; C -6.40 1.80 6.58; Ni -3.62 0.29 -8.63; Si 3.17 1.78 -8.65; Si 0.61 3.65 -8.66; Ni 4.04 -0.40 -8.61; C 4.77 -5.08 6.57; Ni -6.08 3.08 -6.97; Si 4.98 -4.67 -6.97; C 6.47 -3.23 6.57; Si 2.44 -6.53 -6.95; Si 3.17 -3.75 -8.64; C 3.07 -6.93 6.57; Ni -1.07 5.16 -8.62; C 6.15 -4.64 6.58; Ni 6.67 -3.16 -6.96; Si -1.52 0.18 10.05; Ni 1.49 -5.26 -8.61; C 4.45 -6.49 6.57; Ni -0.69 -1.94 10.12; Si 1.03 2.19 10.05; Si -0.10 0.86 -10.31; Ni 1.86 -1.27 10.12; Si -4.49 3.67 -8.66; Si 5.72 -1.90 -8.64; Si 2.46 -0.99 -10.31; Ni -0.98 -2.51 -10.30; Si 1.04 -3.38 10.05; Si 3.60 0.18 10.05; Ni 1.57 2.39 -10.30; Si -2.64 -0.99 -10.32; Ni -3.24 -1.26 10.12; Ni -0.70 3.63 10.12; Ni -0.99 3.05 -10.30; Ni 1.57 -3.17 -10.30; C 2.75 -8.34 6.57; Ni -3.62 5.86 -8.62; Si -4.07 2.19 10.04; Ni -3.54 2.40 -10.30; Ni 4.41 -1.94 10.12; Ni 4.03 -5.94 -8.61; Si -0.09 -4.70 -10.31; Ni 4.12 -2.50 -10.30; Ni -3.24 4.30 10.11; Si -1.94 7.36 -8.65; Si -5.20 0.87 -10.31; Si -2.65 4.58 -10.31; Si -1.51 5.75 10.04; Si 3.60 -5.36 10.04; Ni -5.79 3.63 10.12; Si 6.15 -3.37 10.03; Ni 1.87 -6.81 10.11; Ni -6.09 3.06 -10.30; Si 5.00 -4.68 -10.31; Si 2.45 -6.53 -10.31; Ni -3.53 7.96 -10.30"}, "run_times": ["r²SCAN+rVV10 stresses of the perfect crystal, for its lattice, in the DFT code (8 atoms): 113 s on 16 vCPUs (AMD EPYC).", "relaxations with the learned potential PET-MAD, which propose the guest's sites, 3 runs (96 to 214 atoms): 56 to 727 s each on 16 vCPUs (AMD EPYC).", "r²SCAN+rVV10 relaxation, 11 runs (96 to 214 atoms): 100 to 1,190 s each on 8 vCPUs (AMD EPYC, Intel Xeon).", "r²SCAN+rVV10 single point, with a search for lower electronic states, in the DFT code, 2 runs (96 atoms): 417 to 674 s each on 8 vCPUs (AMD EPYC).", "rev-vdW-DF2 stresses of the perfect crystal, for its lattice, in the DFT code (8 atoms): 86 s on 16 vCPUs (AMD EPYC).", "rev-vdW-DF2 single point, with a search for lower electronic states, in the DFT code, 2 runs (96 atoms): 314 to 512 s each on 8 vCPUs (AMD EPYC, Intel Xeon).", "RPBE+D4 stresses of the perfect crystal, for its lattice, in the DFT code (8 atoms): 76 s on 16 vCPUs (AMD EPYC).", "RPBE+D4 single point, with a search for lower electronic states, in the DFT code, 2 runs (96 atoms): 166 to 195 s each on 8 vCPUs (AMD EPYC).", "r²SCAN+rVV10 single point, with a search for lower electronic states, in the DFT code, 8 runs (214 atoms): 575 to 2,295 s each on 16 vCPUs (AMD EPYC, Intel Xeon).", "rev-vdW-DF2 single point, with a search for lower electronic states, in the DFT code, 2 runs (214 atoms): 32 to 38 s each on one H100.", "rev-vdW-DF2 single point, with a search for lower electronic states, in the DFT code, 2 runs (214 atoms): 20 to 29 s each on one H200.", "RPBE+D4 single point, with a search for lower electronic states, in the DFT code, 2 runs (214 atoms): 30 s each on one H100.", "RPBE+D4 single point, with a search for lower electronic states, in the DFT code, 2 runs (214 atoms): 21 to 37 s each on one H200.", "r²SCAN+rVV10 relaxation (214 atoms): 27 s on one H200.", "r²SCAN+rVV10 relaxation, 3 runs (214 atoms): 148 to 496 s each on 16 vCPUs (AMD EPYC, AMD EPYC 9755).", "r²SCAN+rVV10 relaxation, 5 runs (214 atoms): 23 to 43 s each on one H100.", "r²SCAN+rVV10 single point, with a search for lower electronic states, in the DFT code (214 atoms): 59 s on one H200.", "r²SCAN+rVV10 single point, with a search for lower electronic states, in the DFT code (214 atoms): 70 s on one H100."]}